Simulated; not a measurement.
{"formula": "TeSe", "space_group": "P1", "property": "point defect", "of": {"defect": "As on Se's site", "site": ["Se", "1a", 0.7339, 0.7725, 0.8357]}, "method": {"name": "HSE06 supercell at one k-point, with the atoms held where r²SCAN+rVV10 left them after a search in PBEsol, and corrected for its size", "program": "VASP 6.6.1, with our DFT code for the band gap and the permittivities, and pydefect 0.10.1 for the correction", "known_error": "Only two deep acceptors' levels were checked, which were 0.06 and 0.13 eV deeper than measured."}, "notes": ["Charges from +3 to −1 were calculated, in a supercell of 48 atoms whose images lie 11.5 Å apart. There, at one mean-value k-point, away from Γ, VASP relaxed 17 defect structures with PBEsol, and then, with r²SCAN+rVV10, the best at each charge that the defect held. A relaxation stops, often at its first step in the second functional, once it is predicted to gain under 4 meV more in the first or 8 meV in the second, and that gain is counted. One that runs out of steps may have up to 50 meV left. The size correction (after Kumagai and Oba) uses a static permittivity of 19 to 31 by axis. Of three sites it is on the one that is lowest at a charge of −1, by 0.10 and 0.13 eV in PBEsol. Its other charges were started only there, and on another site its levels may differ.", "Only the nearest neighbours are listed, so longer bonds may be left out.", "The remaining notes are on the crystal's structure and ground state.", "Without spin–orbit coupling, a narrow gap in r²SCAN+rVV10 of a compound of Sb, Te, Hg or Tl can be too wide as well as too narrow.", "With spin–orbit coupling a gap in r²SCAN+rVV10 is usually too narrow, so it needn't be nearer the real one than the gap without."], "values": {"host_band_gap_eV": 1.02}, "structure": {"cell": {"a": 4.314, "b": 4.361, "c": 10.986, "alpha": 89.07, "beta": 89.46, "gamma": 61.12}, "sites": [["Te", "1a", 0, 0, 0], ["Te", "1a", 0.0043, 0.9924, 0.5149], ["Te", "1a", 0.7362, 0.7229, 0.336], ["Se", "1a", 0.5047, 0.2229, 0.1666], ["Se", "1a", 0.504, 0.23, 0.6816], ["Se", "1a", 0.7339, 0.7725, 0.8357]], "relaxed_in": "r²SCAN+rVV10", "starting_structure": "a calculated one from the Materials Project"}, "ground_state": {"method": "r²SCAN+rVV10", "program": "our DFT code", "energy_above_hull_meV_per_atom": 2, "magnetic_order": "none"}, "notes_on_the_results": {"notes": ["VASP then ran HSE06 on four of the defect's structures and on the perfect cell, with the atoms held. Those are the states that were stable in r²SCAN or might become so, and the hybrid hasn't tested any other charge. The valence-band top is the perfect cell's highest level, moved by r²SCAN's step from its k-point to the true top, and the gap of 1.0 eV is HSE06's by our DFT code. These values leave out spin–orbit coupling, which narrows the ground state's gap by 0.14 eV.", "As the Fermi level rises through the gap, the defect's charge goes from +1 to −1. (+1/−1) lies 0.21 eV above the valence-band top and 0.81 eV below the conduction-band bottom. It takes more than one electron at once (negative U), and there the charge 0 lies 0.20 eV higher by a hydrogen-like estimate.", "Counting from the valence-band top, the study from r²SCAN+rVV10's energies, in the same gap, has (+1/−1) at 0.07 eV.", "At a charge of −1, it has 1 Se at 2.43 Å and 2 Te at 2.67 to 2.86 Å, where Se had 1 Se at 2.42 Å and 1 Te at 2.60 Å. At a charge of +1, it has 2 Se at 2.48 Å and 1 Te at 2.71 Å, where Se had 1 Se at 2.42 Å and 1 Te at 2.60 Å, and lies 0.3 Å off the site, and one Se atom has moved 0.8 Å towards the defect's site."]}, "run_times": {"this_property": ["Our DFT code, r²SCAN single point, 2 runs (6 atoms): 10 s (50 k-points) and 26 s (252 k-points) on 4 vCPUs (Intel Xeon).", "Our DFT code, r²SCAN single point with band energies, 5 runs (6 atoms): from 14 s (140 k-points, bands at 15 k-points) to 56 s (140 k-points, bands at 370 k-points) on 4 vCPUs, summing to 2.3 min.", "Our DFT code, r²SCAN single point with band energies (6 atoms, 140 k-points, bands at 15 k-points): 5 s on 16 vCPUs (AMD EPYC).", "Our DFT code, HSE06 single point with band energies (6 atoms, 96 k-points, bands at 7 k-points): 4.0 min on 16 vCPUs (AMD EPYC).", "Our DFT code, r²SCAN DFPT Γ-point phonons, permittivity and Born charges with their ground state (6 atoms, 252 k-points, further k-points of its own for the field's response): 3.2 min on 16 vCPUs (AMD EPYC).", "pydefect, finite-size charge corrections, 22 runs: 2 to 3 s each on 4 vCPUs (AMD EPYC), summing to 55 s.", "Its runs, timed or not, include those on the perfect crystal, and the semilocal search for the defect's structures."]}}